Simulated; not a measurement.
{"material": "amorphous SiO₂/largely crystalline HfO₂ with an oxide layer of 50% Ra and 50% Zr, at 10.9×10¹⁴ cations/cm²", "family": "thinner and thicker dipole layers between amorphous silica and largely crystalline hafnia", "design": {"dopant": "Ra", "codopant": "Zr", "share": 50, "cations": 12}, "added_cations_1e14_per_cm2": {"Ra": 5.44, "Zr": 5.44}, "method": "Learned potentials made this structure. NEP89 quenched the two films, and PET-MAD relaxed them, and then, with every mass set to 25 u, melted the middle of the stack at 5000 K, held it at 3200 K for 4.5 ps, cooled it to 1400 K in 9 ps and then to 100 K, and relaxed it. r²SCAN at 500 eV (PAW, Γ point, dipole correction) then relaxed it for up to 12 steps, towards 0.12 eV/Å. Atoms tagged 0 stayed where the potentials put them, and those tagged 2 moved as one body. The undoped stacks' and crystalline oxides' values were calculated beforehand in the DFT code, with the same PAW files. A threshold shift is the vacuum step of a blank, which is the same stack with a layer of HfO₂, less this stack's. The blank's layer has as many cations as this one. What HSE06 adds to the blank is taken from a blank with eight. No cell was tested for whether bonds still join the silica to the hafnia.", "check_against_measurements": "At this dose the method failed its check. With La, Al and Y, mean shifts from the blank were 0.37 V off, where predicting no shift gives 0.29, though the three came out in the measured order. From the stack with no layer, which wasn't the check's zero, they were 0.20 V off. The measured values were interpolated or scaled from other doses, and the other elements and quantities are unchecked at this one. No measured shift was compared for Ra. No measured shift was compared for Zr.", "limits": "There is no silicon channel, gate metal or fixed charge, and the layer was put at the interface by hand. The potentials have no explicit long-range electrostatics. PET-MAD's energies favour large dipoles more than r²SCAN's do, so it probably exaggerates differences between layers. The slab's free faces can set its gap. The melt's height is fixed by an assumed volume for each oxide, which the added thickness mostly repeats.", "note": "This is one small glass. Its step scatters from glass to glass by 0.6 to 1.2 V, depending on the layer, so only the mean of many is a prediction. A state's shares are as the DFT code divides it among the atoms, and another division would give other shares.", "zero_of_the_shifts": "The blank only adds HfO₂ to HfO₂, which should shift nothing, yet its vacuum step lies 0.41 ± 0.05 V from that of the stack with no layer, for an unknown cause. So the zero of these shifts is unsure by about that much, and those from the blank were mostly more negative than the measured ones.", "threshold_shift_of_all_cells_V": {"mean": -0.946, "standard_error": 0.072, "cells": 127, "mean_from_the_stack_with_no_layer": -0.534}, "r2SCAN": {"vacuum_step_hafnia_less_silica_eV": 0.204, "slab_gap_eV": 2.868, "highest_filled_state_shares": {"O": 0.94, "Si": 0.0, "Hf": 0.04, "Ra": 0.02, "Zr": 0.0}, "lowest_empty_state_shares": {"O": 0.38, "Si": 0.05, "Hf": 0.0, "Ra": 0.0, "Zr": 0.57}, "threshold_shift_V": -1.674, "largest_force_left_eV_per_angstrom": 0.116, "dopants": {"Ra": {"effective_coordination_number": 6.15, "oxygen_bond_angstrom": 2.796, "share_of_its_oxygens_on_Si": 0.19, "share_of_its_oxygens_on_Hf": 0.67}, "Zr": {"effective_coordination_number": 4.47, "oxygen_bond_angstrom": 2.021, "share_of_its_oxygens_on_Si": 0.5, "share_of_its_oxygens_on_Hf": 0.23}}, "Si_O_Si_bridges": 42, "oxygens_on_one_Si": 12, "O_O_bonds": 0}, "structure_from_the_learned_potentials": {"cell_angstrom": [10.5, 10.5, 31.0], "elements": "O O O O O Si Si O Si Si Si O Si Si O O O Si O Si Si O O Si Si Si O O O O O Si O O O O O O O O Si O O O Si O O O O O O O O Si O O O Si Si O Si Si Si O Si O Si O O O O O Hf O O O Hf O Hf O O O O O O O Hf O O O Hf Hf O O O O Hf O O O O O O Hf Hf O Hf O Hf O O Hf O O Hf Hf O O Hf O Hf O Hf O Hf O Hf O O Hf O Hf O O Hf O O O O O O O Hf Hf Ra O Ra Zr O O O O Zr O O Zr O Ra Zr Ra O O O Zr Ra Zr O O O O Ra O O O", "tags": "101011000000111100101101001100010011001110100001010111001011010010110110211222221212112212212221212111111112222111222112211211122212121221211211111111111111111111111111111111", "positions_angstrom": [[8.641, 1.998, 14.141], [6.463, 9.793, 5.18], [8.121, 6.055, 12.277], [7.145, 3.904, 5.561], [6.023, 4.228, 12.887], [10.276, 0.743, 9.015], [5.062, 9.721, 6.018], [4.737, 3.018, 6.104], [2.286, 0.317, 6.098], [1.471, 7.931, 7.367], [6.609, 5.971, 8.453], [3.157, 4.156, 7.834], [1.977, 10.158, 10.648], [6.732, 9.422, 13.794], [1.023, 8.096, 8.941], [3.7, 3.034, 12.348], [5.326, 6.929, 8.079], [5.747, 4.28, 6.296], [4.576, 5.414, 11.28], [3.699, 2.698, 7.294], [7.992, 1.146, 15.367], [5.704, 2.95, 10.578], [3.79, 0.089, 5.462], [4.984, 3.846, 11.717], [8.681, 3.822, 6.129], [6.807, 9.943, 8.447], [9.415, 7.34, 10.376], [3.152, 9.116, 10.3], [4.597, 8.189, 5.908], [6.177, 4.528, 7.846], [0.676, 4.201, 8.473], [5.56, 1.609, 9.661], [8.748, 3.639, 7.749], [8.982, 10.395, 5.241], [6.921, 9.9, 12.248], [7.004, 6.039, 10.038], [1.889, 9.407, 6.809], [8.011, 6.479, 7.732], [6.962, 0.994, 9.033], [9.853, 2.17, 9.678], [2.15, 4.37, 9.1], [4.516, 2.015, 8.513], [9.497, 9.884, 9.519], [9.978, 0.842, 7.457], [9.97, 1.032, 5.841], [5.452, 10.163, 7.557], [8.366, 7.775, 5.418], [2.371, 0.86, 11.691], [2.732, 6.909, 7.114], [0.645, 2.992, 15.522], [0.962, 0.732, 5.234], [0.767, 9.179, 11.233], [2.348, 3.148, 10.174], [10.366, 8.579, 9.997], [9.45, 2.54, 5.482], [2.49, 1.681, 6.971], [5.156, 8.079, 11.67], [7.912, 9.303, 5.759], [5.87, 9.492, 11.078], [6.617, 8.979, 9.731], [9.066, 6.73, 6.473], [8.533, 6.027, 10.716], [4.341, 6.862, 6.769], [4.889, 5.607, 5.864], [2.29, 2.502, 11.649], [9.337, 5.275, 5.791], [9.742, 3.662, 9.017], [5.089, 0.38, 10.673], [0.046, 7.358, 6.803], [2.315, 5.785, 9.836], [9.241, 4.663, 10.209], [7.828, 9.237, 7.393], [9.744, 9.438, 24.28], [4.246, 7.892, 19.933], [0.35, 0.793, 18.981], [0.357, 0.688, 24.001], [7.076, 7.688, 25.371], [5.924, 2.438, 25.81], [4.485, 2.436, 24.291], [3.116, 9.43, 25.753], [8.581, 0.642, 20.136], [0.672, 5.938, 25.816], [9.622, 5.106, 14.341], [5.925, 5.941, 25.81], [7.54, 6.223, 16.584], [7.113, 2.945, 21.422], [7.077, 4.189, 25.376], [3.115, 5.933, 25.764], [1.128, 3.672, 18.5], [0.358, 4.186, 24.004], [9.742, 2.438, 24.283], [3.086, 7.668, 21.578], [3.079, 0.686, 23.805], [5.605, 4.186, 23.994], [3.116, 2.429, 25.769], [6.228, 9.676, 18.41], [9.743, 5.938, 24.279], [6.462, 4.661, 19.255], [0.673, 2.436, 25.82], [3.776, 4.036, 20.082], [7.075, 9.156, 21.915], [9.671, 9.745, 22.087], [9.28, 4.604, 19.877], [5.646, 4.325, 21.134], [0.826, 5.682, 19.473], [8.959, 3.541, 17.417], [0.23, 0.657, 21.026], [5.606, 7.684, 23.985], [4.488, 5.934, 24.29], [3.082, 7.674, 23.805], [8.364, 2.442, 25.748], [8.049, 7.35, 21.73], [2.149, 1.544, 17.108], [4.061, 5.806, 22.055], [1.825, 7.684, 25.39], [1.823, 4.183, 25.396], [8.332, 4.188, 23.791], [9.518, 6.036, 22.199], [8.29, 5.158, 18.229], [8.332, 0.692, 23.791], [7.073, 0.689, 25.374], [1.884, 2.025, 21.47], [3.594, 0.74, 21.452], [8.364, 9.439, 25.741], [2.625, 3.868, 21.793], [6.983, 5.658, 21.809], [7.632, 0.65, 21.795], [3.08, 4.176, 23.812], [0.674, 9.436, 25.817], [4.489, 9.434, 24.282], [4.887, 6.448, 14.195], [1.825, 0.684, 25.392], [3.676, 1.147, 19.442], [0.36, 7.689, 23.996], [8.831, 4.115, 21.692], [5.925, 9.438, 25.804], [8.364, 5.942, 25.743], [1.482, 7.271, 20.556], [8.334, 7.686, 23.789], [4.246, 9.35, 22.119], [9.896, 6.446, 18.214], [5.603, 0.688, 23.989], [2.971, 2.791, 18.507], [5.862, 9.071, 20.211], [4.104, 2.041, 15.078], [9.644, 2.284, 22.115], [4.786, 6.134, 17.741], [6.083, 6.248, 12.572], [1.009, 4.671, 21.224], [1.057, 2.998, 12.534], [1.339, 0.456, 9.375], [1.958, 9.993, 21.027], [3.833, 8.09, 14.147], [2.256, 6.146, 18.177], [7.765, 10.103, 14.806], [3.256, 7.179, 10.894], [9.836, 7.754, 15.555], [6.607, 1.847, 18.522], [0.101, 2.198, 17.421], [2.335, 9.522, 18.24], [2.963, 8.113, 15.82], [4.216, 3.527, 17.211], [5.765, 0.559, 20.885], [8.497, 6.671, 14.881], [8.734, 8.976, 17.914], [10.13, 3.252, 13.944], [4.422, 2.63, 22.165], [5.164, 9.657, 14.184], [2.592, 7.394, 12.683], [7.402, 7.624, 19.85], [1.295, 5.97, 15.891], [7.087, 7.823, 13.83], [9.093, 0.943, 16.575], [6.574, 1.696, 15.868]]}, "structure_after_r2SCAN": {"cell_angstrom": [10.5, 10.5, 31.0], "elements": "O O O O O Si Si O Si Si Si O Si Si O O O Si O Si Si O O Si Si Si O O O O O Si O O O O O O O O Si O O O Si O O O O O O O O Si O O O Si Si O Si Si Si O Si O Si O O O O O Hf O O O Hf O Hf O O O O O O O Hf O O O Hf Hf O O O O Hf O O O O O O Hf Hf O Hf O Hf O O Hf O O Hf Hf O O Hf O Hf O Hf O Hf O Hf O O Hf O Hf O O Hf O O O O O O O Hf Hf Ra O Ra Zr O O O O Zr O O Zr O Ra Zr Ra O O O Zr Ra Zr O O O O Ra O O O", "tags": "101011000000111100101101001100010011001110100001010111001011010010110110211222221212112212212221212111111112222111222112211211122212121221211211111111111111111111111111111111", "positions_angstrom": [[9.085, 1.772, 13.961], [6.463, 9.793, 5.18], [8.193, 6.034, 12.283], [7.145, 3.904, 5.561], [6.061, 4.233, 12.897], [10.286, 0.738, 9.022], [5.062, 9.721, 6.018], [4.737, 3.018, 6.104], [2.286, 0.317, 6.098], [1.471, 7.931, 7.367], [6.609, 5.971, 8.453], [3.157, 4.156, 7.834], [2.034, 10.15, 10.595], [6.964, 9.378, 13.842], [1.022, 8.098, 8.925], [3.793, 3.025, 12.279], [5.326, 6.929, 8.079], [5.747, 4.28, 6.296], [4.662, 5.443, 11.268], [3.699, 2.698, 7.294], [8.497, 1.021, 15.279], [5.78, 2.993, 10.528], [3.79, 0.089, 5.462], [5.056, 3.879, 11.686], [8.681, 3.822, 6.129], [6.807, 9.943, 8.447], [9.442, 7.339, 10.378], [3.204, 9.116, 10.209], [4.597, 8.189, 5.908], [6.177, 4.528, 7.846], [0.676, 4.201, 8.473], [5.597, 1.628, 9.656], [8.748, 3.639, 7.749], [8.982, 10.395, 5.241], [7.072, 9.871, 12.27], [7.038, 6.049, 10.02], [1.889, 9.407, 6.809], [8.011, 6.479, 7.732], [6.973, 1.006, 8.977], [9.852, 2.163, 9.664], [2.158, 4.366, 9.104], [4.516, 2.015, 8.513], [9.513, 9.882, 9.527], [9.978, 0.842, 7.457], [9.97, 1.032, 5.841], [5.452, 10.163, 7.557], [8.366, 7.775, 5.418], [2.481, 0.845, 11.61], [2.732, 6.909, 7.114], [1.229, 2.909, 15.388], [0.962, 0.732, 5.234], [0.822, 9.192, 11.208], [2.442, 3.1, 10.081], [10.391, 8.58, 10.011], [9.45, 2.54, 5.482], [2.49, 1.681, 6.971], [5.227, 8.128, 11.696], [7.912, 9.303, 5.759], [5.985, 9.511, 11.127], [6.665, 8.993, 9.736], [9.066, 6.73, 6.473], [8.558, 6.021, 10.721], [4.341, 6.862, 6.769], [4.889, 5.607, 5.864], [2.404, 2.484, 11.571], [9.337, 5.275, 5.791], [9.749, 3.658, 9.022], [5.202, 0.406, 10.712], [0.046, 7.358, 6.803], [2.349, 5.773, 9.84], [9.248, 4.667, 10.185], [7.828, 9.237, 7.393], [10.667, 9.451, 24.157], [5.069, 7.912, 19.823], [1.179, 0.683, 18.883], [1.28, 0.702, 23.877], [7.998, 7.701, 25.248], [6.847, 2.451, 25.687], [5.407, 2.449, 24.167], [4.039, 9.443, 25.63], [9.449, 0.632, 20.075], [1.595, 5.952, 25.693], [9.969, 4.997, 14.253], [6.847, 5.955, 25.687], [8.126, 6.154, 16.474], [8.008, 2.989, 21.32], [7.999, 4.202, 25.253], [4.037, 5.946, 25.641], [1.79, 3.589, 18.397], [1.28, 4.2, 23.88], [10.664, 2.452, 24.16], [3.901, 7.757, 21.448], [4.002, 0.7, 23.682], [6.527, 4.199, 23.871], [4.038, 2.442, 25.646], [6.971, 9.643, 18.292], [10.666, 5.952, 24.156], [7.243, 4.688, 19.154], [1.595, 2.449, 25.697], [4.573, 4.05, 19.971], [7.995, 9.191, 21.802], [10.645, 9.684, 22.003], [10.024, 4.742, 19.77], [6.524, 4.377, 21.026], [1.566, 5.669, 19.348], [9.662, 3.501, 17.342], [1.1, 0.61, 20.933], [6.528, 7.698, 23.862], [5.41, 5.948, 24.166], [4.005, 7.687, 23.681], [9.286, 2.455, 25.625], [8.954, 7.384, 21.612], [2.86, 1.552, 17.006], [4.929, 5.825, 21.941], [2.747, 7.697, 25.266], [2.745, 4.196, 25.273], [9.255, 4.201, 23.668], [10.429, 6.057, 22.084], [9.021, 5.157, 18.094], [9.255, 0.706, 23.668], [7.996, 0.702, 25.25], [2.77, 1.996, 21.36], [4.496, 0.749, 21.325], [9.286, 9.452, 25.618], [3.476, 3.884, 21.672], [7.851, 5.71, 21.719], [8.456, 0.72, 21.68], [4.002, 4.189, 23.689], [1.596, 9.449, 25.694], [5.412, 9.448, 24.159], [4.921, 6.53, 14.215], [2.747, 0.697, 25.268], [4.493, 1.165, 19.328], [1.283, 7.702, 23.872], [9.77, 4.122, 21.578], [6.847, 9.451, 25.68], [9.287, 5.955, 25.62], [2.319, 7.213, 20.431], [9.257, 7.699, 23.665], [5.176, 9.361, 22.014], [10.662, 6.401, 17.984], [6.525, 0.701, 23.865], [3.698, 2.794, 18.43], [6.741, 9.038, 20.091], [4.694, 2.075, 15.005], [10.548, 2.272, 21.995], [5.478, 6.112, 17.651], [6.138, 6.267, 12.672], [1.785, 4.532, 21.06], [1.134, 3.02, 12.338], [1.353, 0.447, 9.335], [2.882, 9.909, 20.968], [3.936, 8.247, 14.078], [2.95, 6.007, 18.015], [8.119, 9.969, 14.778], [3.347, 7.186, 10.867], [10.241, 7.7, 15.197], [7.315, 1.845, 18.393], [0.832, 2.119, 17.342], [3.211, 9.497, 18.206], [3.039, 8.317, 15.678], [4.947, 3.479, 17.146], [6.629, 0.566, 20.754], [8.868, 6.608, 14.681], [9.511, 8.96, 17.676], [10.479, 3.139, 13.966], [5.29, 2.644, 22.044], [5.415, 9.685, 14.268], [2.694, 7.416, 12.618], [8.282, 7.642, 19.736], [1.724, 5.854, 15.785], [7.215, 7.761, 13.838], [9.669, 0.903, 16.423], [7.124, 1.666, 15.756]]}, "run_times": ["melt and quench of 2 cells with the learned potential PET-MAD, 64 runs (174 atoms): 2,303 to 6,166 s each on 4 vCPUs (AMD EPYC, Intel Xeon).", "r²SCAN relaxation, 127 runs (174 atoms): 258 to 2,136 s each on 16 vCPUs (AMD EPYC, Intel Xeon).", "HSE06 single point, 4 runs (174 atoms): 678 to 1,135 s each on 16 vCPUs (AMD EPYC)."]}